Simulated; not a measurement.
{"film": "amorphous In–Zn oxide (In:Zn = 1:5)", "defect": "one H in an oxygen vacancy", "series": "Single H atoms in oxygen vacancies in amorphous In–Zn oxide (In:Zn = 1:5), from site to site", "method": "Plane-wave PAW DFT in our DFT code, at the one k-point (¼, ¼, ¼) and at the film's own fixed lattice. r²SCAN found the structures, with the middle of a smooth cutoff at 330 eV in the searches and then at 540 eV. HSE06, DD-PBE0 and HISS are single points at those structures, at 510 eV. DD-PBE0 has 1/ε∞ = 0.253 of exact exchange, by the film's calculated ε∞, and HISS is a double range-separated hybrid. An even number of electrons was relaxed without spin, and then tested for a lower magnetic state in r²SCAN, but in the hybrids only at saddles with a narrow gap. \"HSE06, relaxed\" is no single point, but has each structure converged again in HSE06. At each charge DFT relaxed starting structures about the site, and for a full shell that stayed there a learned potential proposed more. The lowest form at the site was taken, which needn't be the lowest in the cell. Where hops were searched, it then settled, step by step, into any lower minimum that it reaches with its electrons kept, either over less than 0.2 eV or, if that minimum is no hop away, by a way no higher than its lowest hop. Values are for the settled form unless they say otherwise. Only forms with the H on metal were searched, and a hydroxyl beside trapped electrons may lie lower. Further electrons count as the defect's if a metal within 4.2 Å of the H has a good share of them, so their trap may be a new bond beside it. Some starts at −1 moved metals or an O by 1 to 3 Å to make room for one, and how fast such a form arises is unknown. The learned potential followed up only the first round of those starts, and only where that gave a new or lower form. A formation energy has the Fermi level at the conduction edge, counts O from ½O₂ and H from ½H₂ at rest, and has Kumagai and Oba's correction for a charge's images. A level (q/q′) is the Fermi level at which those charges tie. Levels are counted from the same method's conduction edge in the perfect cell, with its atoms at rest, so a negative one is in the gap and a positive one in the band. That edge is at Γ, from a 2×2×2 mesh. Electrons that spread over more than a quarter of the atoms are the band's, and give no value. Atoms' shares and charges, lengths and harmonic wavenumbers are r²SCAN's. A free energy adds the ideal gas and three modes for each atom that comes or goes, and no other change in the film's vibrations or edges. To see whether the glass itself had relaxed, each full shell's form was undone, with any missing O put back in the best of up to 25 holes. A form one hop away wasn't, and may include such a gain. It's the end of one of the lowest few hops, and others may end lower. In, Ga and Zn count as bonded to O within 2.65, 2.35 and 2.5 Å, and to H within 2.45, 2.2 and 2.25. A bond to O is broken or made if it passes that by 0.15 Å on both sides. Coordinates are in Å from the O, the vacant site, the H or the middle of two H.", "film's_making": "The film is modelled by 6 cubic, periodic and stoichiometric cells of 150 atoms, with no surface and no hydrogen of their own. A learned potential cooled each from a melt, at 30 K/ps from 1,900 to 700 K, at no pressure. Most compositions were cooled more slowly, but those like this one then tend to crystallise. 2 more of this film's cells were dropped for beginning to crystallise. r²SCAN relaxed the cells to zero pressure, though a cube keeps a shear stress of about 1 GPa, and aged them: it put a vacancy (neutral, and +2) or a proton at each O, or a hydride beside each metal atom, relaxed, undid that and relaxed again, and kept any form that was over 0.04 eV lower with no O–O or metal–metal bond. A wider search can still find lower ones. A sputtered or ALD film isn't made so, and its structure may differ.", "known_errors": "At 34 sites r²SCAN's search was repeated with twice the effort and another seed. Of their 60 forms, 49 kept their energy within 0.05 eV. Seven came out lower, by up to 0.4 eV (about 30% of r²SCAN's gap), and four higher, by up to 0.75. Forms in five compositions were relaxed again in cells eight times as large, in r²SCAN at the lower cutoff and with no new search. Some bare vacancies then gave their electrons to the band, and fell by 0.4 to 1.5 eV (30% of r²SCAN's gap or more), so the small cell can hold forms that a film wouldn't. They were all three neutral ones whose filled level lay within 0.3 eV of the conduction edge, three of 13 from there to 0.7, and seven of nine at +1 within 0.6, but none of 13 deeper forms. With electrons kept at the defect, 39 levels moved by 0.05 eV (root mean square; 4% of that gap), and 81 formation energies by 0.06, but 20 others, in which more than five atoms move over 0.5 Å, by 0.18 (15%). At the same structures, 16 r²SCAN levels differed in VASP by 0.04 eV, and 40 formation energies by 0.07 (root mean squares; 3 and 5% of the gap). From each method's conduction edge, 29 levels lay on average 0.57 eV higher in r²SCAN than in the RPA with G₀W₀'s edge, and 0.40 higher in HSE06 (19 and 14% of G₀W₀'s gap). DD-PBE0's and HISS's differed from the RPA's by 2 and 5% of it (root mean squares), though their gaps are 17% wider. Those tests were made before starts that rearrange the film were added at −1. With about twice the starts, that form's energy then stayed within 0.05 eV at 11 of 16 sites, fell at two, by up to 0.7 eV (about half of r²SCAN's gap), and rose at three, by up to 0.5. In cells eight times as large, 20 forms with two electrons trapped beside one H were relaxed again too. Five of the nine whose filled level lay over r²SCAN's conduction edge or within 0.3 eV of it gave them to the band, but none of 11 deeper ones. With their electrons kept, their levels moved by 0.05 eV (root mean square; 3% of r²SCAN's gap). ", "lab_check": "We found no measured thermodynamic level or formation energy of this defect in an amorphous film, so those and their trends with composition are unchecked. In crystalline ZnO, r²SCAN makes H on an O site a shallow donor, as is observed. Five of hydrogen's harmonic wavenumbers in crystalline ZnO and In₂O₃ were 5.3% from measured ones in r²SCAN (root mean square, with the stretches' anharmonicity taken out), which just misses our bar of 5%. This defect's two were 8% low and 5% high. HSE06's gap of amorphous InGaZnO₄ is 21% under measured ones, and DD-PBE0's and HISS's are 8 to 9% over.", "cell": {"atoms": "In12 Zn60 O78", "side_Å": 12.24, "film's_density_g/cm³": 5.92}, "site": "cell 3, site 128 (In2Zn2), an O that was chosen at random, apart from its cell's others", "that_O_in_the_perfect_film": {"its_metals_(and_how_many_O_each_has)": "Zn at 1.98 Å (4 O), Zn at 2.01 Å (4 O), In at 2.16 Å (5 O), In at 2.23 Å (5 O)", "Bader_charge_e": -1.28, "electron's_potential_energy_over_the_mean_at_O_eV": -0.19, "atoms_within_3.5_Å_xyz": "O 0.00 0.00 0.00; Zn 0.26 -1.38 1.40; Zn 0.69 1.82 0.50; In -2.09 0.45 -0.29; In 1.75 -0.20 -1.36; O 2.22 1.74 -0.73; O -2.11 1.38 1.57; O 0.78 -1.79 -2.35; O -0.08 2.14 -2.19; O 1.07 1.58 2.40; O 2.79 -1.29 0.18; O -1.54 -1.74 2.13; O -2.16 -0.12 -2.32; O 0.46 -3.20 0.60; Zn -0.10 -3.15 -1.26"}, "cell's_gap_eV": {"r²SCAN": 0.87, "HSE06": 1.99, "DD-PBE0": 2.71, "HISS": 2.87, "HSE06, relaxed": 2.01}, "calculated_static_permittivity_in_the_correction": 12.1, "charges": [{"charge": "+1", "starting_structures": "28", "hydrogen_is": "H on metal", "hydrogen": [{"nearest_O_Å": 2.789, "its_metals": "Zn at 1.75 Å (3 O), In at 2.03 Å (4 O)", "Bader_charge_e": -0.46}], "from_the_chosen_site_Å": 0.45, "film's_change": {"furthest_move": "Zn by 0.90 Å", "move_over_0.5_Å": "2 Zn, 1 In and 1 O", "bonds_broken": "4 Zn–O", "bonds_made": "1 In–O and 3 Zn–O"}, "atoms_within_3.5_Å_xyz": "H 0.00 0.00 0.00; Zn 0.36 -1.16 1.25; In -1.87 0.69 -0.38; Zn 0.96 2.22 -0.10; O 1.46 1.67 1.69; O -1.78 1.64 1.43; O -1.37 -1.48 2.04; O -1.82 0.16 -2.41; O 1.16 -1.41 -2.42; O 0.74 -2.91 0.46; Zn 0.22 -2.83 -1.42; In 2.68 -0.07 -1.70; O 0.22 2.43 -2.11; O 3.14 -0.95 0.16; Zn 2.84 0.11 1.85; O 2.62 1.90 -1.03; O 1.56 -1.01 2.86; Zn -0.16 2.26 2.57; Zn -2.00 0.18 2.84", "H's_wavenumbers_cm⁻¹": [1140, 858, 647], "formation_energy_eV": {"r²SCAN": 3.13, "HSE06": 3.12, "DD-PBE0": 3.45, "HISS": 3.7, "HSE06, relaxed": 3.13}, "of_which_the_images'_correction_in_r²SCAN_eV": 0.1, "to_add_for_a_free_energy_eV": {"for its O, against 0.2 bar of O₂": {"100 °C": -0.39}, "for its H, against 0.05 bar of H₂": {"100 °C": 0.28}, "note": "Those two gases can't be in equilibrium together. In H₂, water sets a far lower potential for O, which wasn't calculated."}}, {"charge": "0", "starting_structures": "3, of which 3 gave electrons to the conduction band", "no_form": "r²SCAN found none here, and the hybrids weren't tried."}, {"charge": "−1", "starting_structures": "70, of which 50 gave electrons to the conduction band, 3 trapped their charge elsewhere in the film and 1 went to another place or bonding", "hydrogen_is": "H on metal", "hydrogen": [{"nearest_O_Å": 2.665, "its_metals": "Zn at 1.64 Å (3 O), Zn at 1.81 Å (3 O)", "Bader_charge_e": -0.48}], "trapped_electrons": {"of_the_highest_filled_level": "In with 3 O has 31% (and gains 0.93 e)"}, "from_the_chosen_site_Å": 0.56, "film's_change": {"furthest_move": "O by 1.03 Å", "move_over_0.5_Å": "2 O and 1 Zn", "bonds_broken": "1 In–O and 1 Zn–O", "bonds_made": "1 In–O and 1 Zn–O"}, "atoms_within_3.5_Å_xyz": "H 0.00 0.00 0.00; Zn -0.16 -1.25 1.06; Zn 0.16 1.80 0.17; In 1.74 -0.19 -1.77; O 1.68 1.78 -1.05; O 2.42 -1.24 -0.07; O 0.54 1.73 2.08; In -2.65 0.81 -0.65; O 0.28 -1.54 -2.59; O 1.07 -1.13 2.64; O -1.96 -1.56 1.78; O 0.01 -3.08 0.30; Zn 2.79 -0.47 1.75; O -2.66 1.57 1.36; Zn -0.59 -2.97 -1.57", "H's_wavenumbers_cm⁻¹": [1471, 792, 645], "trapped_electrons'_Kohn–Sham_level_eV": {"r²SCAN": 0.4, "HSE06": -0.04, "DD-PBE0": -0.69, "HISS": -0.37, "HSE06, relaxed": -0.21}, "formation_energy_eV": {"r²SCAN": 5.24, "HSE06": 4.87, "DD-PBE0": 4.58, "HISS": 4.93, "HSE06, relaxed": 4.83}, "of_which_the_images'_correction_in_r²SCAN_eV": 0.08, "to_add_for_a_free_energy_eV": {"for its O, against 0.2 bar of O₂": {"100 °C": -0.39}, "for its H, against 0.05 bar of H₂": {"100 °C": 0.3}, "note": "Those two gases can't be in equilibrium together. In H₂, water sets a far lower potential for O, which wasn't calculated."}}], "level_(+1/−1)_from_the_conduction_edge_eV": {"r²SCAN": 1.06, "HSE06": 0.87, "DD-PBE0": 0.57, "HISS": 0.62, "HSE06, relaxed": 0.85}, "stable_charge_at_the_conduction_edge,_before_any_hop": {"r²SCAN": "+1", "HSE06": "+1", "DD-PBE0": "+1", "HISS": "+1", "HSE06, relaxed": "+1"}, "those_methods_agree_on_it": true, "formation_energy_of_this_site's_vacancy_with_no_H,_before_any_settling_elsewhere,_by_charge_eV": {"+2": {"r²SCAN": 3.5, "HSE06": 3.72, "DD-PBE0": 4.37, "HISS": 4.73, "HSE06, relaxed": 3.74}, "0": {"r²SCAN": 3.91, "HSE06": 3.62, "DD-PBE0": 3.65, "HISS": 4.01, "HSE06, relaxed": 3.61}}, "energy_of_filling_it_from_H₂,_for_each_H,_with_electrons_at_the_conduction_edge_eV": {"from charge 0 to +1": {"r²SCAN": -0.78, "HSE06": -0.5, "DD-PBE0": -0.2, "HISS": -0.31, "HSE06, relaxed": -0.48}, "from charge +2 to +1": {"r²SCAN": -0.37, "HSE06": -0.6, "DD-PBE0": -0.92, "HISS": -1.02, "HSE06, relaxed": -0.61}}, "notes": ["At charge −1, in r²SCAN, HSE06 and relaxed HSE06, the highest filled level lies over the conduction edge or within 0.3 eV of it, so in a larger cell the band may take its electrons."], "note_on_the_runs": "A run of rough relaxations has up to four, with the time of all and the steps of the longest.", "run_times": ["rough r²SCAN relaxations of a search, in our DFT code, 40 runs (150 atoms): 36 to 1,475 s each on 4 vCPUs (AMD EPYC, Intel Xeon).", "relaxations with a learned potential, and not DFT, 2 runs (150 atoms): 5 to 6 s each on one shared H100.", "r²SCAN relaxation and single point, in our DFT code, 3 runs (150 atoms): 182 to 271 s each on 8 vCPUs (Intel Xeon).", "single points in HSE06, DD-PBE0, HISS, with the search for lower states, in our DFT code, 2 runs (150 atoms): 37 to 40 s each on one H100.", "HSE06 relaxation and single point, in our DFT code, 2 runs (150 atoms): 21 to 24 s each on one H100.", "r²SCAN force constants by finite differences, in our DFT code, 3 runs (150 atoms): 153 to 299 s each on 8 vCPUs (AMD EPYC, Intel Xeon).", "single points in HSE06, DD-PBE0, HISS, with the search for lower states, in our DFT code (150 atoms): 944 s on 16 vCPUs (Intel Xeon).", "HSE06 relaxation and single point, in our DFT code (150 atoms): 319 s on 16 vCPUs (AMD EPYC).", "the molecule O₂ in each method, in our DFT code (2 atoms): 44 s on one H200.", "the molecule H₂ in each method, in our DFT code (2 atoms): 64 s on one H200.", "single points in r²SCAN, HSE06, DD-PBE0, HISS, with the search for lower states, in our DFT code (150 atoms): 119 s on one H100.", "single points in HSE06, with the search for lower states, in our DFT code (150 atoms): 34 s on one H100."]}